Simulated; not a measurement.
{"formula": "C4H12Co2N2O8P2", "space_group": "P-1", "property": "band gap and magnetic moments under pressure", "method": {"name": "r²SCAN+U+rVV10 (U = 2.3 eV on Co), from cells of slightly less and more volume with the shape and atoms relaxed, at 0 K", "program": "dft", "known_error": "In our tests of r²SCAN on nine mostly stiff crystals without moments, the gap's dE/d ln V was on average 1.0 eV from the measured one and its dE/dP 7 meV per GPa, though a soft crystal's error per GPa can be many times that, and those tests say nothing of a magnet's slopes."}, "notes": ["The remaining notes are on the crystal's structure and ground state.", "In our tests on oxides, the gap in r²SCAN with a U missed measured ones by 0.5 eV on average, and was about as often too wide as too narrow.", "r²SCAN+U+rVV10 can choose the wrong magnetic order, or give one to a crystal that really has none."], "caution": "Some of these results are doubtful; see the notes after them.", "values": {"gap_slope_with_pressure_meV_per_GPa": null, "gap_slope_with_log_volume_eV": null, "least_direct_gap_slope_with_log_volume_eV": null, "log_moment_slope_with_log_volume": null, "hydrostatic_bulk_modulus_GPa": null}, "structure": {"cell": {"a": 5.07, "b": 10.638, "c": 10.676, "alpha": 67.27, "beta": 87.27, "gamma": 80.56}, "sites": [["N", "2i", 0.1521, 0.3774, 0.0907], ["N", "2i", 0.1455, 0.4102, 0.6215], ["H", "2i", -0.0084, 0.3352, 0.1523], ["H", "2i", -0.0099, 0.3752, 0.685], ["H", "2i", 0.087, 0.2899, 0.9507], ["H", "2i", 0.1407, 0.2539, 0.546], ["H", "2i", 0.1412, 0.5918, 0.6597], ["H", "2i", 0.2184, 0.4957, 0.2013], ["H", "2i", 0.2632, 0.432, 0.8866], ["H", "2i", 0.2923, 0.593, 0.5075], ["H", "2i", 0.3094, 0.391, 0.444], ["H", "2i", 0.3282, 0.3129, 0.1298], ["H", "2i", 0.3263, 0.5573, 0.0328], ["H", "2i", 0.3324, 0.3665, 0.6756], ["Co", "2i", 0.2104, 0.9885, 0.3599], ["Co", "2i", 0.2929, 0.9992, 0.8593], ["C", "2i", 0.0969, 0.3917, 0.9499], ["C", "2i", 0.1234, 0.5631, 0.5734], ["C", "2i", 0.1336, 0.3654, 0.5061], ["C", "2i", 0.1657, 0.5129, 0.0979], ["P", "2i", 0.2878, 0.816, 0.1673], ["P", "2i", 0.3307, 0.8291, 0.6763], ["O", "2i", 0.0187, 0.1549, 0.8419], ["O", "2i", 0.1595, 0.946, 0.7165], ["O", "2i", 0.2216, 0.8451, 0.5386], ["O", "2i", 0.3031, 0.6886, 0.7851], ["O", "2i", 0.374, 0.6666, 0.2638], ["O", "2i", 0.3887, 0.9157, 0.2254], ["O", "2i", 0.4114, 0.8452, 0.0265], ["O", "2i", 0.3754, 0.15, 0.3296]], "relaxed_in": "r²SCAN+U+rVV10 (U = 2.3 eV on Co)", "starting_structure": "a measured one from the Crystallography Open Database"}, "ground_state": {"method": "r²SCAN+U+rVV10", "program": "dft", "energy_above_hull_meV_per_atom": 81, "band_gap_eV": 3.95, "magnetic_order": "antiferromagnetic"}, "notes_on_the_results": {"notes": ["Under pressure the structure rearranges, with atoms moving by up to 0.27 Å, so the numbers that follow may be far off, and don't count as results. With 2% less and more volume (steps of 0.02 in ln V), and the shape and atoms relaxed, in the same magnetic order, the pressure changes by +0.61 and −0.52 GPa, which is a bulk modulus of 28.0 GPa. Each 1% of volume changes a by 0.36%, b by 0.29% and c by 0.39%, and the angles too. The r²SCAN+U+rVV10 gap changes by −18 meV when squeezed and by +27 meV when stretched. Those make no single slope. The squeezed side alone gives a dE/d ln V of 0.92 eV and the stretched side 1.34, and neither counts as a result. The least direct gap changes by −23 meV when squeezed and by +26 meV when stretched, so its dE/d ln V is 1.21 eV and its dE/dP is −43.1 meV per GPa. The integral of the spin density's size, which is 0.20 μB per atom, changes by −0.04% when squeezed and by +0.06% when stretched, so d ln m/d ln V is 0.03.", "Its elastic constants didn't settle whether the structure is mechanically stable, and these results are for it with its symmetry kept."]}, "run_times": {"this_property": ["r²SCAN+U+rVV10 relaxation in a fixed cell, 11 runs (60 atoms, 84 k-points, spin-polarised): from 5.2 min (5 steps) to 10 min (8 steps) on 16 vCPUs (AMD EPYC), summing to 95 min.", "r²SCAN+U+rVV10 single point with band energies, 3 runs (60 atoms, 84 k-points, bands at 49 k-points, spin-polarised): 2.2 to 3.1 min each on 16 vCPUs (AMD EPYC), summing to 7.8 min.", "Together these used 27 vCPU-hours."]}}